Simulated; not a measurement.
{"formula": "Mo3N2", "space_group": "R-3m", "property": "orbital make-up of the electronic states", "method": {"name": "r²SCAN, with Löwdin's projections of the states", "program": "our DFT code", "known_error": "In our tests on 61 crystals, our DFT code and VASP agreed within 0.05 eV on a centre and 1 point on a share nine times in ten, but another choice of orbitals often changes a share by 10 to 60% of itself, and typically moves a centre by 0.1 eV, or by 0.3 for an early metal's d and 0.7 for a metal's p."}, "notes": ["Our DFT code projects the states on free atoms' orbitals, made orthogonal by Löwdin's method, and our own script averages over energy, so counts and shares are approximate.", "A shell's centre is the mean energy of the middle 80% of its filled states, over all its element's atoms, and its marks are the means around their 10% and 90% points. Its count includes its share of the bonds, so a formally empty shell has one too.", "What a shell has below the lowest energy that is counted, as in the 2s bands of N, O and F, is left out, so its count can be short.", "Energies are from the Fermi level, and states are counted down to −12 eV. A shell may have gaps between its marks, so its centre is a mean and needn't be a level. Weight in a distant band can pull a mark far out, and the centre too.", "Densities of states are of both spins, and are converged to about 5%, except beside narrow peaks and in dips. Those at the Fermi level are averaged over about 0.1 eV, so beside a steep edge they take in its tail.", "The rest of the states lies in shells that aren't named, such as most elements' outer s, or in no orbital, as between the atoms. Most metals' empty p shells aren't projected on, so their neighbours' counts and shares take in part of that weight."], "values": {"filled_shells": {"Mo 4d": {"electrons_per_atom": 4.7, "centre_eV": -3.3, "lower_mark_eV": -7.1, "upper_mark_eV": -0.7}, "N 2p": {"electrons_per_atom": 4.0, "centre_eV": -5.98, "lower_mark_eV": -7.8, "upper_mark_eV": -2.9}}, "states_at_the_fermi_level_per_eV_per_atom": 0.51, "mean_states_per_eV_per_atom_in_ranges_from_the_fermi_level": {"−1.5 to 0 eV": 0.48, "−0.3 to 0 eV": 0.42, "0 to 0.3 eV": 0.64, "0 to 1.5 eV": 0.51}, "shares_at_the_fermi_level_percent": {"Mo 4d": 89, "N 2p": 9, "the rest": 3}, "states_at_the_fermi_level_per_eV_per_atom_of_its_element": {"Mo 4d": 0.75, "N 2p": 0.11}}, "structure": {"cell": {"a": 2.851, "c": 23.88}, "sites": [["Mo", "3a", 0, 0, 0], ["Mo", "6c", 0, 0, 0.1178], ["N", "6c", 0, 0, 0.2724]], "relaxed_in": "r²SCAN", "starting_structure": "a calculated one from the Open Quantum Materials Database"}, "ground_state": {"method": "r²SCAN", "program": "our DFT code", "energy_above_hull_meV_per_atom": 15, "magnetic_order": "none"}, "notes_on_the_results": {"notes": ["Within 1.5 eV of the Fermi level the density of states, per eV and atom and averaged over about 0.1 eV, is highest (0.67) at +0.20 eV. Within 1.5 eV of the Fermi level it is lowest (0.40) at −1.45 eV."]}, "run_times": {"this_property": ["Our DFT code, r²SCAN single point with density of states (5 atoms, 14×14×14 k-mesh, 27×27×27 k-mesh for the density of states): 18 s on 16 vCPUs (AMD EPYC)."]}}